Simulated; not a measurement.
{"formula": "BaLaNi4Si2", "space_group": "P-6m2", "property": "plasma frequency and Fermi velocity", "method": {"name": "r²SCAN", "program": "The DFT code and BoltzTraP2 26.3.1", "known_error": "In our tests on 28 metals, its plasma frequencies missed the measured ones by 13% in the median and were mostly too high, most of all in the magnets Fe and FeSn, at 1.7 and 2.6 times the measured."}, "notes": ["BoltzTraP2 interpolated the bands from 280 irreducible k-points. The sums over the Fermi surface are at 300 K, without spin–orbit coupling. The plasma frequency is Drude's, unscreened. All electrons are taken to have one mean free path λ, which isn't calculated. Correlations that make electrons heavier are left out."], "structure": {"cell": {"a": 4.027, "c": 10.591}, "sites": [["Ba", "1a", 0, 0, 0], ["La", "1d", "1/3", "2/3", 0.5], ["Ni", "2g", 0, 0, 0.3011], ["Ni", "2h", "1/3", "2/3", 0.2288], ["Si", "2i", "2/3", "1/3", 0.2643]], "relaxed_in": "r²SCAN", "starting_structure": "a calculated one from the Open Quantum Materials Database"}, "values": {"plasma_frequency_eV": 5.0, "rms_fermi_velocity_1e5_m_per_s": 5.32, "resistivity_times_mean_free_path_1e-16_ohm_m2": 11.3, "lowest_plasma_frequency_eV": 1.81, "highest_plasma_frequency_eV": 5.99, "resistivity_times_mean_free_path_along_best_axis_1e-16_ohm_m2": 7.95, "resistivity_times_mean_free_path_along_worst_axis_1e-16_ohm_m2": 76.3}, "ground_state": {"method": "r²SCAN", "program": "dft", "energy_above_hull_meV_per_atom": 29, "magnetic_order": "none"}, "notes_on_the_results": {"notes": ["The plasma frequency is 5.99 eV in the ab plane and 1.81 along c, with a root mean square of 5.00. On their own k-mesh, these sums have 0.63 states per eV and atom at the Fermi level.", "The resistivity times λ is 7.95 × 10⁻¹⁶ Ω m² in the ab plane and 76.3 along c, with a harmonic mean of 11.3."]}, "run_times": {"this_property": ["r²SCAN single point with band energies, 2 runs (8 atoms, 400 k-points): 25 s (bands at 57 k-points) and 29 s (bands at 120 k-points) on 4 vCPUs (AMD EPYC).", "r²SCAN single point with band energies, 3 runs (8 atoms, 400 k-points): from 13 s (bands at 280 k-points) to 20 s (bands at 320 k-points) on 16 vCPUs (AMD EPYC), summing to 51 s.", "BoltzTraP2, band interpolation and Boltzmann transport, 3 runs (8 atoms, 5 bands): from 5 s (57 irreducible k-points) to 6 s (280 irreducible k-points) on 4 vCPUs (AMD EPYC), summing to 17 s.", "Together these used 18 vCPU-minutes."]}}